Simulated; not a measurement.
{"formula": "Cs4HTeBr", "space_group": "I4mm", "property": "refractive index and optical absorption", "method": {"name": "r²SCAN+rVV10 by independent particles, moved to HSE06's gap, without excitons, local fields, phonons or spin–orbit coupling", "program": "dft", "known_error": "In our tests on 54 crystals with direct gaps over 1.2 eV, it missed the refractive index measured below the gap by 3% on average, while Abbe numbers were about a quarter too high, and absorption near the edge was often only half the measured."}, "notes": ["If p, d or f levels of Te form a band edge, spin–orbit coupling mixes them, which can shrink the spread between polarisations.", "The onsets share the error of HSE06's gap. In our tests on 150 semiconductors to which it gave 1 to 4 eV, HSE06 missed the measured gap by 0.3 eV on average, and was up to about 1 eV too narrow in ionic ones.", "The remaining notes are on the crystal's structure and ground state.", "The gap in r²SCAN+rVV10 is typically 20 to 30% too narrow, by our tests.", "With spin–orbit coupling a gap in r²SCAN+rVV10 is usually too narrow, so it needn't be nearer the real one than the gap without."], "caution": "Some of these results are doubtful; see the notes after them.", "values": {"refractive_index_at_long_wavelengths": 1.85, "electronic_permittivity": 3.43, "refractive_index_at_589_nm": 1.94, "refractive_index_at_589_nm_by_polarisation": {"across c": 1.94, "along c": 1.95}, "birefringence_at_long_wavelengths": 0.01, "birefringence_at_589_nm": 0.008, "abbe_number": 10, "onset_of_direct_absorption_at_1_per_μm_eV": 2.81, "onset_above_band_gap_eV": 0.05, "onset_of_direct_absorption_at_10_per_μm_eV": 3.71, "direct_absorption_at_589_nm_per_μm": 0, "efficiency_of_an_ideal_solar_cell_0.5_μm_thick_by_direct_absorption_percent": 6.5}, "structure": {"cell": {"a": 5.596, "c": 19.62}, "sites": [["Cs", "2a", 0, 0, 0], ["Cs", "2a", 0, 0, 0.3522], ["Cs", "4b", 0, 0.5, 0.1719], ["H", "2a", 0, 0, 0.2035], ["Te", "2a", 0, 0, 0.5404], ["Br", "2a", 0, 0, 0.8108]], "relaxed_in": "r²SCAN+rVV10", "starting_structure": "a calculated one from the Alexandria database"}, "ground_state": {"method": "r²SCAN+rVV10", "program": "dft", "energy_above_hull_meV_per_atom": 59, "magnetic_order": "none"}, "notes_on_the_results": {"notes": ["Every transition is moved up by 0.46 eV, which makes the least direct gap 2.76 eV, as in HSE06. That is also its band gap.", "The transition across r²SCAN+rVV10's least direct gap, at Γ, is allowed: its Kane energy 2|p|²/m is 1.31 eV, as a mean over polarisations (2.0 across c and 0.00 along c). That is summed over the 2 transitions within about 0.03 eV of the lowest.", "Some polarisation reaches 1 per μm at 2.78 eV, and at 3.21 eV all of them do, a spread of 0.42 eV. By axis, it is first reached at 2.78 eV across c and 3.21 eV along c.", "Up to 10 eV, the mean ε₂, smoothed by 0.1 eV, has peaks of 3.8 at 4.6 eV, 3.2 at 6.2 eV, 3.3 at 7.0 eV and 1.6 at 9.6 eV.", "Sunlight (AM1.5G) offers 3.4 mA/cm² above the band gap of 2.76 eV, of which a film 500 nm thick on a mirror, with no reflection at its front, absorbs 2.9. With only the radiative loss of a perfect absorber with that gap, a film's efficiency would be 6.5%.", "Spin–orbit coupling, which is left out, narrows the least direct gap by 0.24 eV, and may move the onsets by as much. The Abbe number would be lower, with the edge so near to blue light."]}, "run_times": {"this_property": ["HSE06 single point with band energies (7 atoms, 32 k-points, bands at 3 k-points): 19 s on 16 vCPUs (Intel Xeon).", "r²SCAN+rVV10 single point with independent-particle optics (7 atoms, 75 k-points, 81 bands, k·p interpolation between the k-points): 39 s on 4 vCPUs (Intel Xeon).", "r²SCAN+rVV10 single point with independent-particle optics (7 atoms, 75 k-points, 1 k-point for the optics, 17 empty bands): 34 s on 4 vCPUs (Intel Xeon).", "Together these used 9.9 vCPU-minutes."]}}